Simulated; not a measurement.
{"formula": "Ce3Si2S8Br", "space_group": "C2/c", "property": "a calculation that gave no result", "of": {"calculation": "an absorption spectrum", "settings": {"gap": "HSE06", "wavelength": 589, "thickness": 500}}, "method": {"name": "an absorption spectrum, for the crystal as relaxed in r²SCAN", "program": "dft"}, "notes": ["The remaining notes are on the crystal's structure and ground state.", "r²SCAN leaves the 4f electron of trivalent Ce at the Fermi level, which can make an insulator a metal. A partly filled 4f shell has several states in r²SCAN, and a calculation can end in one that is up to 0.1 eV per atom above the lowest.", "r²SCAN can choose the wrong magnetic order, or give one to a crystal that really has none."], "caution": "The crystal's structure or ground state is in some doubt; see the notes after the results.", "structure": {"cell": {"a": 15.817, "b": 7.783, "c": 11.015, "beta": 97.07}, "sites": [["Ce", "4e", 0, 0.1093, 0.25], ["Ce", "8f", 0.1953, 0.3778, 0.6845], ["Si", "8f", 0.1603, 0.0334, 0.0307], ["S", "8f", 0.067, 0.1549, 0.5506], ["S", "8f", 0.1457, 0.2473, 0.1434], ["S", "8f", 0.1489, 0.0924, 0.8421], ["S", "8f", 0.2167, 0.4288, 0.4151], ["Br", "4e", 0, 0.5055, 0.25]], "relaxed_in": "r²SCAN", "starting_structure": "a measured one from the Crystallography Open Database"}, "ground_state": {"method": "r²SCAN", "program": "dft", "energy_above_hull_meV_per_atom": 0, "magnetic_order": "ferrimagnetic", "kind_of_order_is_decided_in_this_method": false}, "notes_on_the_results": {"notes": ["The electrons settled in another state when the spectrum was calculated.", "The remaining notes are on the crystal's structure and ground state.", "The magnetic order is undecided, since the lowest states are too close to rank with confidence.", "Beside the open 4f shell of trivalent Ce, the gap in r²SCAN usually opens at the 4f levels, and one of this size was typically a third of HSE06's in our tests."]}, "run_times": {"this_calculation": ["r²SCAN single point with independent-particle optics, with its SCF unconverged, 2 runs (28 atoms, 64 k-points, 195 empty bands, spin-polarised): 13 to 19 min each on 16 vCPUs (AMD EPYC).", "r²SCAN single point with independent-particle optics (28 atoms, 64 k-points, 195 empty bands, spin-polarised): 38 min on 32 vCPUs (AMD EPYC).", "Together these used 29 vCPU-hours."]}}